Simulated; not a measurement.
{"formula": "ScPd3Sn", "space_group": "Cmcm", "property": "relaxed structure and formation energy", "method": {"name": "r²SCAN", "program": "dft", "known_error": "On alloys and other crystals with few anions or none in our tests, it missed measured formation enthalpies by 0.05 eV per atom and volumes by 1.5% on average. Its competing phases and elements may have used any of our builds. Put on one zero, their energies agreed within 0.13 meV per atom in nine of ten, but about one magnetic run in fifty ended in another state."}, "notes": ["A learned potential took the relaxation's first steps, and DFT finished it. No distortion of lower symmetry was looked for, except any that an order of spins or orbitals brings, so the crystal may be unstable against one.", "The values with spin–orbit coupling rest on a further run, with no atom moved. All the others leave it out.", "The hull is built from a list of measured and predicted phases of these elements, in the same method. Most of those were relaxed by a learned potential and then loosely by DFT, which in a few left the potential's cell as it was.", "In our tests the cohesive energies of 22 transition metals missed by 0.4 eV per atom on average, and a compound carries its elements' errors in proportion.", "The states at the Fermi level are averaged over about 0.1 eV.", "A label such as Pd1 counts that element's sites, in the structure's order.", "The formation energy is relative to hcp Sc (ferromagnetic in r²SCAN, unlike the real metal; the moments lower that metal by about 40 meV per Sc atom), fcc Pd (ferromagnetic in r²SCAN, unlike the real metal; the moments lower that metal by about 10 meV per Pd atom) and grey Sn.", "Our list of phases has no other structure of this formula, so none was compared.", "r²SCAN puts grey tin, the reference for Sn, about 0.1 eV per atom too far below white tin, the metal (against the real difference in Mehl et al., arXiv:2010.07168). So a metal's formation energy can be about 0.1 eV too high for each Sn atom, as our fit to measured intermetallics also finds, with a wide scatter. That changes its energy above the hull only where elemental Sn is a competing phase."], "values": {"formation_energy_eV_per_atom": -0.806, "energy_above_hull_meV_per_atom": 4, "cohesive_energy_eV_per_atom": 4.72, "band_gap_eV": 0.0, "states_at_fermi_level_per_eV_per_atom": 0.42, "unenhanced_sommerfeld_coefficient_mJ_per_K2_per_mol_of_atoms": 1.0, "density_g_per_cm3": 9.49, "volume_Å3_per_atom": 16.91, "magnetic_order": "none", "formation_energy_with_spin_orbit_eV_per_atom": -0.801, "band_gap_with_spin_orbit_eV": 0.0, "states_at_fermi_level_with_spin_orbit_per_eV_per_atom": 0.43, "dimensions_of_bonding": 3, "is_polar": false, "nearest_neighbours_Å": {"Pd–Sn": 2.72, "Sc–Pd": 2.73}, "neighbours": {"Sc": "9 Pd at 2.73 to 2.95 Å and 5 Sn (1 at 3.20 and 4 at 3.37 Å)", "Pd1": "3 Sn (2 at 2.72 and 1 at 2.90 Å), 2 Sc at 2.74 Å and 5 Pd (2 at 2.85, 2 at 2.87 and 1 at 2.91 Å)", "Pd2": "4 Sc (2 at 2.85 and 2 at 2.87 Å), 4 Sn (2 at 2.86 and 2 at 2.90 Å) and 6 Pd (1 at 2.91, 1 at 2.96 and 4 at 3.37 Å)", "Pd3": "2 Sn at 2.72 Å, 3 Sc (2 at 2.73 and 1 at 2.95 Å) and 5 Pd (4 at 2.87 and 1 at 2.96 Å)", "Sn": "9 Pd (4 at 2.72, 2 at 2.86 and 3 at 2.90 Å) and 5 Sc (1 at 3.20 and 4 at 3.37 Å)"}, "lowest_mixture_of_other_formulas": [{"formula": "ScPd2Sn", "space_group": "Fm-3m", "share_of_atoms": 0.533, "formation_energy_eV_per_atom": -0.888, "structure_is_from": "the Materials Project"}, {"formula": "ScPd3", "space_group": "Pm-3m", "share_of_atoms": 0.267, "formation_energy_eV_per_atom": -0.867, "structure_is_from": "the Materials Project"}, {"formula": "Pd2Sn", "space_group": "Pnma", "share_of_atoms": 0.2, "formation_energy_eV_per_atom": -0.528, "structure_is_from": "the Materials Project"}], "energy_above_that_mixture_meV_per_atom": 4}, "structure": {"cell": {"a": 4.768, "b": 14.917, "c": 4.755}, "sites": [["Sc", "4c", 0, 0.1438, 0.25], ["Pd", "4c", 0, 0.5529, 0.25], ["Pd", "4c", 0, 0.7481, 0.25], ["Pd", "4c", 0, 0.9463, 0.25], ["Sn", "4c", 0, 0.3583, 0.25]], "relaxed_in": "r²SCAN", "before_relaxation": {"source": "a calculated one from the Alexandria database", "space_group": "Cmcm", "cell": {"a": 4.811, "b": 15, "c": 4.798}, "sites": [["Sc", "4c", 0, 0.1437, 0.25], ["Pd", "4c", 0, 0.5529, 0.25], ["Pd", "4c", 0, 0.7483, 0.25], ["Pd", "4c", 0, 0.9464, 0.25], ["Sn", "4c", 0, 0.3581, 0.25]]}}, "notes_on_the_results": {"notes": ["The relaxed crystal is itself among the listed phases, one from Alexandria.", "No lower state came from starting with parallel or opposed spins."]}, "run_times": {"relaxation_and_ground_state": ["The learned potential PET-MAD, first guess at the structure, which DFT may not use (10 atoms): 10 s on 4 vCPUs (Intel Xeon).", "r²SCAN single point, 11 runs: from 8 s (10 atoms, 75 k-points, spin-polarised) to 73 s (20 atoms, 96 k-points, spin-polarised, light settings) on 4 vCPUs, summing to 3.9 min.", "r²SCAN single point (20 atoms, 96 k-points, spin-polarised, light settings): 3 s on one H100 GPU.", "r²SCAN relaxation (10 atoms, 216 k-points, 5 steps): 15 s on 4 vCPUs (Intel Xeon 6975P-C).", "r²SCAN single point with band energies (10 atoms, 280 k-points, bands at 238 k-points): 21 s on 4 vCPUs (AMD EPYC 9R45).", "r²SCAN single point with density of states (10 atoms, 100 k-points, 800-point k-mesh for the density of states): 35 s on 4 vCPUs (AMD EPYC 7R32).", "r²SCAN+SOC single point with density of states (10 atoms, 100 k-points, 800-point k-mesh for the density of states): 58 s on 4 vCPUs (Intel Xeon 6975P-C).", "Together these used 25 vCPU-minutes and 3 s of an H100."]}}